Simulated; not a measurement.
{"formula": "ThPtSn", "space_group": "F-43m", "property": "dielectric response", "method": {"name": "r²SCAN perturbation theory, at 0 K", "program": "dft"}, "notes": ["In our tests on crystals that have gaps under 1.5 eV and no Pb or Bi, the electronic permittivity was up to 40% off.", "The indices and the reflectance, at normal incidence, hold well below the gap and above the vibrations, and the polarisability is by Clausius and Mossotti's relation.", "The listed frequencies are harmonic, at Γ and transverse, with each degenerate set given once. Stability away from Γ wasn't calculated.", "The static permittivity is for a cell that keeps its shape, so it leaves out any part from a piezoelectric strain.", "The values leave out spin–orbit coupling.", "The remaining notes are on the crystal's structure and ground state.", "In an intermetallic compound, boride, carbide or silicide of a transition metal, the gap in r²SCAN can be too wide as well as too narrow.", "With spin–orbit coupling a gap in r²SCAN is usually too narrow, so it needn't be nearer the real one than the gap without."], "caution": "Some of these results are doubtful; see the notes after them.", "values": {"static_permittivity": 24.4, "electronic_permittivity": 21.9, "ionic_permittivity": 2.49, "refractive_index": 4.68, "principal_refractive_indices": [4.685, 4.685, 4.685], "birefringence": 0.0, "reflectance_below_the_gap": 0.42, "electronic_polarisability_Å3_per_formula_unit": 16.4, "static_permittivity_tensor": [[24.4, 0, 0], [0, 24.4, 0], [0, 0, 24.4]], "electronic_permittivity_tensor": [[21.9, 0, 0], [0, 21.9, 0], [0, 0, 21.9]], "born_charges_e": [{"site": "Th", "mean": 2.07}, {"site": "Pt", "mean": -2.43}, {"site": "Sn", "mean": 0.36}], "infrared_active_frequencies_cm-1": [108, 142], "permittivity_that_each_adds": [2.24, 0.25], "other_optical_frequencies_cm-1": [], "highest_polar_longitudinal_frequency_cm-1": 143}, "structure": {"cell": {"a": 6.797}, "sites": [["Th", "4a", 0, 0, 0], ["Pt", "4c", 0.25, 0.25, 0.25], ["Sn", "4b", 0.5, 0.5, 0.5]], "relaxed_in": "r²SCAN", "starting_structure": "a calculated one from the Materials Project"}, "ground_state": {"method": "r²SCAN", "program": "dft", "energy_above_hull_meV_per_atom": 0, "magnetic_order": "none"}, "notes_on_the_results": {"notes": ["The k-mesh may be coarse for the vibrations. It wasn't refined further, since a small error in their forces would change the static permittivity by under 4%.", "The least direct gap is only 0.88 eV in r²SCAN, whose gaps are usually too narrow, so the electronic permittivity and the figures that grow with it may be too large. In our tests r²SCAN's ε∞ was 7% above measurement in GaAs, but 29% in Cu₂O, whose band edge has d states.", "Of the 2.49 that the ions add to the mean permittivity, 2.24 comes from the vibration at 108 cm⁻¹ (kinetic energy 62% Pt, 23% Sn and 14% Th) and 0.25 from that at 142 cm⁻¹ (55% Sn and 43% Th). The polar vibrations' mean frequency, weighted by what each adds and taken over inverse squares, is 111 cm⁻¹.", "The lowest optical vibration's kinetic energy is 62% Pt, 23% Sn and 14% Th, and the highest one's 55% Sn and 43% Th."], "on_the_method": {"known_error": "In our tests against measurements, in r²SCAN, electronic permittivities over 5, in transition metals' compounds, were typically 16% too high (12 crystals), and static ones from 20 to 40 were 16% off (20, mostly measured at room temperature)."}}, "run_times": {"this_property": ["r²SCAN DFPT Γ-point phonons, permittivity and Born charges with their ground state (3 atoms, 7×7×7 k-mesh, 12×12×12 k-mesh for the density and further k-points of its own for the field's response): 46 s on 4 vCPUs (AMD EPYC)."]}}